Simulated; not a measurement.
{"formula": "Zr3Ir2Zn3", "space_group": "P-62m", "property": "electric field gradients and quadrupole couplings", "method": {"name": "r²SCAN", "program": "dft", "known_error": "These runs use's own PAW data, which differ from the ground state's."}, "notes": ["The gradients are for atoms at rest. Vzz is the tensor's principal value of largest size. A coupling is the size of eQVzz/h, for the isotope's tabulated quadrupole moment Q (Stone, IAEA, INDC(NDS)-0833, 2021).", "Spin–orbit coupling is left out, which can move the gradients at and beside Ir. In our tests it moved some heavy elements' by next to nothing, and Bi's in Bi₂Se₃ by over half."], "caution": "Some of these results are doubtful; see the notes after them.", "structure": {"cell": {"a": 7.052, "c": 3.378}, "sites": [["Zr", "3f", 0.4154, 0, 0], ["Ir", "2d", "1/3", "2/3", 0.5], ["Zn", "3g", 0.7758, 0, 0.5]], "relaxed_in": "r²SCAN", "starting_structure": "a guess, made by putting other elements into a known structure and scaling its cell"}, "values": {"sites": {"Zr": {"Vzz_1e21_V_per_m2": 10.3, "asymmetry": 0.2, "isotope": "91Zr", "quadrupole_coupling_size_MHz": 43.8, "highest_NQR_line_MHz": 13.0}, "Ir": {"Vzz_1e21_V_per_m2": 27.2, "asymmetry": 0.0, "Vzz_axis": "along c", "isotope": "191Ir", "quadrupole_coupling_size_MHz": 537, "highest_NQR_line_MHz": 268}, "Zn": {"Vzz_1e21_V_per_m2": -3.97, "asymmetry": 0.97, "isotope": "67Zn", "quadrupole_coupling_size_MHz": 11.7, "highest_NQR_line_MHz": 3.11}}}, "ground_state": {"method": "r²SCAN", "program": "dft", "energy_above_hull_meV_per_atom": 113, "magnetic_order": "none"}, "notes_on_the_results": {"notes": ["By Löwdin's projections in the DFT code, Ir's d orbitals hold 8.11 electrons, and dxy + dx²−y² − (dxz + dyz)/2 − dz² is +0.04, with z along the axis of Vzz. These counts move charge from anions to cations, so they compare only between sites with like neighbours, and to about 0.03 electron. A positive imbalance makes Vzz more positive, but uneven p orbitals, which aren't counted, often outweigh it.", "The gradient at Ir is less sure than the known error says.", "At Zr and Zn, a coarser mesh of k-points may change the gradient by up to a quarter, or by 0.04 × 10²¹ V/m² where it is small.", "Where the asymmetry is near 1, Vzz's sign and axis say little."]}, "run_times": {"this_property": ["r²SCAN single point with electric field gradients (8 atoms, 3,456 k-points): 1.8 min on 4 vCPUs (Intel Xeon).", "r²SCAN single point with electric field gradients on a coarser k-mesh as a check (8 atoms, 1,539 k-points): 21 s on 4 vCPUs (Intel Xeon).", "r²SCAN single point (8 atoms, 735 k-points): 39 s on 4 vCPUs (Intel Xeon).", "Together these used 11 vCPU-minutes."]}}